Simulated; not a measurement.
{"material": "amorphous SiO₂/largely crystalline HfO₂ with an oxide layer of 75% Y and 25% Mo", "family": "dipole layers between amorphous silica and largely crystalline hafnia", "design": {"dopant": "Y", "codopant": "Mo", "share": 25}, "added_cations_1e14_per_cm2": {"Mo": 1.81, "Y": 5.44}, "method": "Learned potentials made this structure. NEP89 quenched the two films, and PET-MAD relaxed them, and then, with every mass set to 25 u, melted the middle of the stack at 5000 K, held it at 3200 K for 4.5 ps, cooled it to 1400 K in 9 ps and then to 100 K, and relaxed it. r²SCAN at 500 eV (PAW, Γ point, dipole correction) then relaxed it for up to 12 steps, towards 0.12 eV/Å. Atoms tagged 0 stayed where the potentials put them, and those tagged 2 moved as one body. The undoped stacks' and crystalline oxides' values were calculated beforehand in the DFT code, with the same PAW files. A threshold shift is the vacuum step of a blank, which is the same stack with a layer of HfO₂, less this stack's.", "check_against_measurements": "This method missed its check: for six elements, differences between mean shifts were 0.32 V off, where 0.25 was allowed and predicting no change gives 0.44. That supports a large change's direction, and not its size. The other quantities are unchecked. No measured shift was compared for Mo. Measured with Y alone, in other stacks: −0.14 V for 0.1 nm of its oxide, and −0.22 V for 0.7 nm (Zheng et al., IEEE Transactions on Electron Devices, 2022).", "limits": "There is no silicon channel, gate metal or fixed charge, and the layer was put at the interface by hand. The potentials have no explicit long-range electrostatics. PET-MAD's energies favour large dipoles more than r²SCAN's do, so it probably exaggerates differences between layers. The slab's free faces can set its gap. The melt's height is fixed by an assumed volume for each oxide, which the added thickness mostly repeats.", "note": "This is one small glass. Its step scatters from glass to glass by 0.6 to 1.2 V, depending on the layer, so only the mean of many is a prediction. A state's shares are as the DFT code divides it among the atoms, and another division would give other shares.", "zero_of_the_shifts": "The blank only adds HfO₂ to HfO₂, which should shift nothing, yet its vacuum step lies 0.26 ± 0.05 V from that of the stack with no layer, for an unknown cause. So the zero of these shifts is unsure by about that much, and those from the blank were mostly more negative than the measured ones.", "threshold_shift_of_all_cells_V": {"mean": -0.419, "standard_error": 0.08, "cells": 128, "mean_from_the_stack_with_no_layer": -0.154}, "r2SCAN": {"vacuum_step_hafnia_less_silica_eV": -0.824, "slab_gap_eV": 1.953, "highest_filled_state_shares": {"O": 0.96, "Si": 0.0, "Hf": 0.04, "Mo": 0.0, "Y": 0.01}, "lowest_empty_state_shares": {"O": 0.38, "Si": 0.01, "Hf": 0.01, "Mo": 0.59, "Y": 0.01}, "threshold_shift_V": -0.144, "largest_force_left_eV_per_angstrom": 0.119, "dopants": {"Mo": {"effective_coordination_number": 4.01, "oxygen_bond_angstrom": 1.791, "share_of_its_oxygens_on_Si": 0.22, "share_of_its_oxygens_on_Hf": 0.44}, "Y": {"effective_coordination_number": 5.24, "oxygen_bond_angstrom": 2.284, "share_of_its_oxygens_on_Si": 0.34, "share_of_its_oxygens_on_Hf": 0.62}}, "Si_O_Si_bridges": 43, "oxygens_on_one_Si": 10, "O_O_bonds": 0}, "structure_from_the_learned_potentials": {"cell_angstrom": [10.5, 10.5, 30.0], "elements": "O O O Si O O Si O O Si Si Si O O Si Si O Si O Si O Si Si Si O O Si O Si O O O Si Si O O Si O O Si O O Si O O O O O O O O O O Si O Si Si O O Si O O O O O O O O Si O O O O Hf Hf O O O O O O O O Hf Hf O O Hf O O O Hf O O O O Hf Hf O O O O Hf O Hf O O O Hf O Hf Hf O O O O O Hf Hf Hf O O O Hf Hf O O Hf O Hf O O O Hf O Hf O O O O Hf O Hf O O O Mo Y Y Y O Y O Y Mo Y O O O O O O O O O O O", "tags": "01101111001111000100001000001101110101111011110100001100111001111000101021211221222121121211111111222211122221221211122112212211122222112112221111111111111111111111111", "positions_angstrom": [[9.99, 1.163, 5.689], [7.271, 1.18, 11.39], [5.164, 6.89, 14.062], [6.334, 0.602, 7.479], [10.321, 8.365, 9.627], [0.49, 3.551, 18.311], [6.478, 7.069, 15.098], [0.777, 9.599, 11.693], [8.33, 4.993, 8.182], [7.31, 4.896, 9.446], [0.079, 1.776, 9.598], [4.677, 8.694, 10.336], [8.455, 9.5, 11.105], [10.34, 3.058, 10.568], [10.016, 8.405, 8.07], [2.273, 7.023, 7.299], [2.165, 5.665, 6.401], [8.368, 6.517, 11.641], [5.89, 4.426, 8.766], [10.462, 2.546, 6.478], [2.137, 4.033, 8.471], [7.879, 7.685, 6.256], [4.288, 3.961, 11.768], [8.198, 4.75, 6.565], [9.816, 9.944, 7.569], [5.176, 10.099, 6.927], [4.969, 8.501, 7.149], [7.59, 0.715, 6.461], [6.891, 2.751, 11.68], [7.608, 6.287, 10.223], [8.616, 7.689, 7.694], [5.266, 2.736, 11.448], [0.053, 4.327, 11.498], [9.975, 8.851, 11.116], [2.608, 6.528, 8.824], [7.545, 3.67, 10.485], [9.007, 10.452, 6.244], [3.15, 3.628, 12.875], [3.564, 4.618, 10.502], [7.859, 0.245, 10.198], [2.759, 0.739, 12.404], [3.49, 7.952, 6.705], [5.469, 6.636, 12.464], [9.6, 7.51, 11.937], [9.268, 0.884, 9.775], [3.059, 0.889, 15.141], [8.546, 9.016, 5.492], [9.169, 5.118, 12.002], [6.987, 0.029, 8.844], [0.841, 7.789, 7.349], [8.214, 6.169, 5.722], [1.482, 3.083, 6.118], [4.596, 7.321, 11.302], [3.723, 0.337, 13.725], [6.249, 7.796, 6.411], [5.566, 3.624, 7.367], [2.33, 5.148, 9.635], [7.089, 7.045, 12.523], [1.436, 0.995, 10.059], [2.477, 4.132, 6.886], [10.492, 2.224, 8.061], [7.512, 3.099, 13.103], [5.838, 9.502, 11.081], [3.206, 9.469, 10.408], [2.749, 3.766, 15.576], [5.664, 2.043, 7.679], [4.088, 3.887, 6.738], [4.992, 8.235, 8.738], [2.109, 10.443, 11.152], [6.736, 4.058, 6.318], [1.066, 5.301, 10.684], [9.41, 3.754, 6.135], [3.39, 0.437, 22.494], [8.116, 0.517, 20.141], [1.977, 5.694, 22.979], [4.83, 2.662, 20.344], [10.104, 8.708, 19.894], [8.598, 2.195, 24.458], [8.6, 9.191, 24.46], [1.887, 5.429, 20.885], [0.862, 0.444, 22.693], [6.113, 3.946, 22.694], [0.54, 9.195, 24.505], [2.666, 0.085, 16.924], [9.894, 0.444, 24.086], [10.004, 6.092, 20.463], [0.801, 6.509, 18.135], [1.978, 9.194, 22.979], [3.155, 7.236, 19.397], [8.599, 5.696, 24.461], [4.805, 9.323, 21.136], [6.49, 4.014, 20.113], [1.937, 2.288, 20.8], [8.378, 3.815, 19.067], [5.954, 4.634, 18.251], [9.959, 1.513, 20.081], [1.128, 7.296, 19.947], [9.414, 2.356, 17.717], [8.641, 7.438, 22.501], [3.348, 9.192, 24.452], [8.642, 0.44, 22.502], [0.54, 2.195, 24.506], [1.21, 0.409, 19.915], [3.192, 0.583, 18.95], [1.539, 4.977, 17.231], [6.114, 0.446, 22.693], [3.389, 3.941, 22.496], [0.861, 3.944, 22.691], [4.642, 7.444, 24.08], [7.293, 5.734, 20.885], [7.23, 9.195, 22.986], [1.976, 2.195, 22.978], [7.579, 9.176, 20.872], [5.788, 2.194, 24.507], [7.682, 5.952, 15.021], [8.569, 3.57, 16.373], [7.269, 2.173, 20.884], [4.641, 0.443, 24.079], [9.894, 3.944, 24.085], [3.227, 3.92, 20.348], [10.047, 1.346, 15.93], [0.863, 7.443, 22.692], [6.115, 7.446, 22.695], [4.456, 6.093, 18.091], [4.642, 3.944, 24.08], [5.788, 5.694, 24.508], [5.265, 0.811, 13.608], [4.643, 7.477, 20.721], [3.761, 9.218, 13.669], [7.228, 2.195, 22.985], [3.347, 2.192, 24.449], [3.348, 5.695, 24.45], [0.541, 5.693, 24.505], [9.894, 7.443, 24.085], [3.116, 6.229, 16.61], [8.545, 7.46, 20.253], [3.391, 7.44, 22.494], [8.313, 0.803, 18.186], [1.879, 9.226, 20.836], [8.639, 3.942, 22.502], [7.229, 5.695, 22.987], [5.788, 9.196, 24.507], [4.664, 0.579, 20.291], [6.145, 0.11, 19.142], [5.359, 5.053, 12.311], [5.888, 6.785, 16.599], [10.042, 10.073, 15.593], [6.716, 9.919, 13.075], [6.651, 8.921, 17.582], [8.884, 4.169, 14.332], [3.912, 9.126, 16.815], [3.1, 7.897, 15.159], [0.9, 0.245, 17.973], [10.192, 3.925, 20.504], [1.986, 4.401, 14.162], [7.766, 5.398, 17.377], [1.272, 9.321, 15.675], [5.629, 7.58, 19.011], [0.485, 4.815, 15.346], [4.749, 5.322, 20.433], [8.096, 7.332, 18.321], [2.42, 6.047, 13.86], [6.793, 8.653, 15.068], [8.97, 9.257, 16.65], [0.481, 3.816, 12.996], [3.119, 4.44, 18.431], [9.233, 9.947, 14.047]]}, "structure_after_r2SCAN": {"cell_angstrom": [10.5, 10.5, 30.0], "elements": "O O O Si O O Si O O Si Si Si O O Si Si O Si O Si O Si Si Si O O Si O Si O O O Si Si O O Si O O Si O O Si O O O O O O O O O O Si O Si Si O O Si O O O O O O O O Si O O O O Hf Hf O O O O O O O O Hf Hf O O Hf O O O Hf O O O O Hf Hf O O O O Hf O Hf O O O Hf O Hf Hf O O O O O Hf Hf Hf O O O Hf Hf O O Hf O Hf O O O Hf O Hf O O O O Hf O Hf O O O Mo Y Y Y O Y O Y Mo Y O O O O O O O O O O O", "tags": "01101111001111000100001000001101110101111011110100001100111001111000101021211221222121121211111111222211122221221211122112212211122222112112221111111111111111111111111", "positions_angstrom": [[9.99, 1.163, 5.689], [7.221, 1.166, 11.368], [5.013, 6.968, 13.867], [6.334, 0.602, 7.479], [10.338, 8.355, 9.622], [0.02, 3.765, 18.126], [6.226, 7.127, 15.021], [0.712, 9.648, 11.67], [8.33, 4.993, 8.182], [7.31, 4.896, 9.446], [0.046, 1.793, 9.592], [4.594, 8.707, 10.293], [8.393, 9.435, 11.0], [10.284, 3.088, 10.517], [10.016, 8.405, 8.07], [2.273, 7.023, 7.299], [2.165, 5.665, 6.401], [8.344, 6.547, 11.62], [5.89, 4.426, 8.766], [10.462, 2.546, 6.478], [2.137, 4.033, 8.471], [7.879, 7.685, 6.256], [4.276, 3.974, 11.75], [8.198, 4.75, 6.565], [9.816, 9.944, 7.569], [5.176, 10.099, 6.927], [4.969, 8.501, 7.149], [7.59, 0.715, 6.461], [6.84, 2.741, 11.627], [7.596, 6.298, 10.198], [8.616, 7.689, 7.694], [5.223, 2.753, 11.338], [-0.004, 4.353, 11.448], [9.927, 8.857, 11.094], [2.608, 6.528, 8.824], [7.55, 3.647, 10.449], [9.007, 10.452, 6.244], [3.2, 3.7, 12.93], [3.489, 4.629, 10.524], [7.846, 0.241, 10.195], [2.697, 0.795, 12.322], [3.49, 7.952, 6.705], [5.445, 6.648, 12.326], [9.593, 7.516, 11.93], [9.26, 0.881, 9.798], [2.907, 1.089, 15.007], [8.546, 9.016, 5.492], [9.125, 5.137, 11.981], [6.987, 0.029, 8.844], [0.841, 7.789, 7.349], [8.214, 6.169, 5.722], [1.482, 3.083, 6.118], [4.532, 7.308, 11.19], [3.684, 0.56, 13.649], [6.249, 7.796, 6.411], [5.566, 3.624, 7.367], [2.288, 5.158, 9.628], [7.046, 7.077, 12.462], [1.411, 1.018, 10.008], [2.477, 4.132, 6.886], [10.492, 2.224, 8.061], [7.423, 3.119, 13.05], [5.705, 9.55, 11.059], [3.11, 9.453, 10.358], [2.486, 3.934, 15.543], [5.664, 2.043, 7.679], [4.088, 3.887, 6.738], [4.992, 8.235, 8.738], [2.047, 10.464, 11.096], [6.736, 4.058, 6.318], [0.986, 5.338, 10.616], [9.41, 3.754, 6.135], [2.83, 0.626, 22.235], [7.566, 0.693, 19.842], [1.417, 5.883, 22.72], [4.269, 2.837, 20.113], [9.589, 8.921, 19.587], [8.038, 2.384, 24.199], [8.04, 9.38, 24.2], [1.329, 5.597, 20.619], [0.302, 0.634, 22.434], [5.553, 4.135, 22.435], [-0.02, 9.384, 24.246], [2.336, 0.239, 16.693], [9.334, 0.633, 23.827], [9.462, 6.307, 20.222], [0.25, 6.702, 17.889], [1.418, 9.383, 22.72], [2.624, 7.423, 19.194], [8.039, 5.885, 24.202], [4.306, 9.503, 20.941], [5.969, 4.196, 19.924], [1.39, 2.441, 20.547], [7.837, 4.07, 19.027], [5.487, 4.778, 18.045], [9.438, 1.678, 19.719], [0.596, 7.484, 19.69], [9.272, 2.189, 17.47], [8.081, 7.628, 22.242], [2.788, 9.381, 24.193], [8.082, 0.628, 22.243], [-0.021, 2.384, 24.247], [0.717, 0.607, 19.695], [2.688, 0.637, 18.769], [1.053, 5.185, 17.025], [5.554, 0.636, 22.434], [2.828, 4.13, 22.236], [0.3, 4.133, 22.432], [4.081, 7.633, 23.821], [6.697, 5.991, 20.645], [6.67, 9.384, 22.727], [1.416, 2.384, 22.719], [7.046, 9.371, 20.599], [5.227, 2.383, 24.248], [7.388, 5.99, 15.009], [8.373, 3.63, 16.327], [6.704, 2.307, 20.632], [4.081, 0.632, 23.82], [9.334, 4.132, 23.826], [2.679, 4.098, 20.096], [9.662, 1.431, 15.493], [0.303, 7.632, 22.433], [5.555, 7.635, 22.436], [3.996, 6.225, 17.91], [4.081, 4.133, 23.82], [5.228, 5.883, 24.248], [5.185, 1.131, 13.563], [4.124, 7.66, 20.501], [3.95, 9.448, 13.628], [6.668, 2.384, 22.726], [2.786, 2.381, 24.19], [2.788, 5.884, 24.191], [-0.019, 5.882, 24.246], [9.334, 7.632, 23.826], [2.615, 6.5, 16.469], [8.013, 7.664, 19.987], [2.83, 7.629, 22.235], [7.854, 0.873, 17.867], [1.342, 9.419, 20.594], [8.079, 4.132, 22.243], [6.669, 5.884, 22.728], [5.228, 9.385, 24.248], [4.167, 0.755, 20.102], [5.628, 0.33, 18.907], [5.397, 5.064, 12.193], [5.346, 6.919, 16.375], [9.817, 10.136, 15.249], [6.408, 9.984, 13.084], [6.081, 9.101, 17.378], [8.711, 4.198, 14.334], [3.712, 9.371, 16.649], [3.078, 8.0, 14.983], [0.452, 0.77, 17.663], [9.671, 4.135, 20.24], [1.888, 4.52, 14.04], [7.417, 5.414, 17.306], [1.119, 9.498, 15.461], [5.099, 7.762, 18.795], [0.253, 4.986, 15.102], [4.191, 5.502, 20.168], [7.557, 7.484, 18.068], [2.298, 6.172, 13.703], [6.566, 8.708, 15.027], [8.878, 9.353, 16.409], [0.495, 3.785, 12.888], [2.644, 4.608, 18.184], [8.962, 9.862, 13.747]]}, "run_times": ["melt and quench of 2 cells with the learned potential PET-MAD, 64 runs (167 atoms): 3,238 to 5,527 s each on 4 vCPUs (AMD EPYC, Intel Xeon).", "r²SCAN relaxation, 128 runs (167 atoms): 131 to 953 s each on 16 vCPUs (AMD EPYC, Intel Xeon).", "HSE06 single point, 4 runs (167 atoms): 482 to 805 s each on 16 vCPUs (AMD EPYC, Intel Xeon)."]}